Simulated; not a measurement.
{"series": "on several surfaces: first AlEt₃ monomer binds at X–H and loses Et as C₂H₆; and in this step N₂O puts one oxygen into the grafted atom's bond to Et", "what_changes": "the surface", "about": "These values are gathered from the members' own records, and the series may have further members that aren't given here. A pair of members is compared in the methods that have both. The methods disagree on it if two put it in opposite orders, each by more than any stated margin, and it's otherwise too close to tell if one is within that margin. Signs are counted likewise. A percentage is null where the mean size is within the margin. Agreement between methods doesn't show that they're right.", "quantities": [{"quantity": "the barrier from the lowest earlier minimum on the surface to the saddle, in eV", "methods_and_checks": ["Plane-wave PAW DFT on slabs in VASP 6.6.1, with no zero-point terms. A learned potential proposed the structures, r²SCAN+rVV10 converged them, and any other method is a single point on those. This sort of step hasn't been checked against measurements. Where 17 of our saddles' energies from the gas were set against experiments, mostly for small molecules on silicon and metals, r²SCAN+rVV10 was off by 0.38 eV on average (70% of their mean size), and too low in 16. On the same structures the error was 0.30 eV (55%) in rev-vdW-DF2, 0.28 eV (51%) in RPBE. These checks, and any counts of repeated searches, are from calculations in our DFT code, another code. On our DFT code's structures for 81 cases, VASP's barriers and energies differed from that code's by a mean 0.016 eV in r²SCAN+rVV10 (1.4% of their mean size), by 0.009 eV or less in HSE06-D3(BJ) and RPBE (under 1%), and by 0.031 eV in rev-vdW-DF2 (3%). In the 38 quickest of 64 cases that were repeated whole, r²SCAN+rVV10's values differed by a median 0.013 eV (1%). But three of those searches ended with another path or site, and had values up to fourfold, or 1.5 eV, apart. RPBE has no dispersion term, so can put a state that dispersion binds, as it does a large adsorbed molecule, far too high. The methods' agreement is therefore also counted without it."], "members": [{"member": "hydroxylated α-Al₂O₃(0001), with 15.3 bridging OH per nm²", "r²SCAN+rVV10": 1.2, "HSE06-D3(BJ)": 1.6, "rev-vdW-DF2": 1.31, "RPBE": 1.78}, {"member": "α-cristobalite SiO₂(101) with 4.9 single silanols per nm²", "r²SCAN+rVV10": 1.46, "HSE06-D3(BJ)": 1.81, "rev-vdW-DF2": 1.33, "RPBE": 1.49}], "agreement": {"margin": 0.03, "all methods but RPBE": {"on_each_member's_sign": {"agree": 2, "disagree": 0}, "on_each_pair's_order": {"agree": 0, "disagree": 0, "too_close_to_tell": 1}}, "all methods": {"on_each_member's_sign": {"agree": 2, "disagree": 0}, "on_each_pair's_order": {"agree": 0, "disagree": 1}}, "HSE06-D3(BJ) against r²SCAN+rVV10": {"on_each_member's_sign": {"agree": 2, "disagree": 0}, "on_each_pair's_order": {"agree": 1, "disagree": 0}, "mean_difference": 0.375, "mean_absolute_difference_as_percent_of_the_mean_size": 28.2, "mean_absolute_difference_in_changes_between_members_as_percent_of_their_mean_size": 19.2}, "rev-vdW-DF2 against r²SCAN+rVV10": {"on_each_member's_sign": {"agree": 2, "disagree": 0}, "on_each_pair's_order": {"agree": 0, "disagree": 0, "too_close_to_tell": 1}, "mean_difference": -0.01, "mean_absolute_difference_as_percent_of_the_mean_size": 9.0, "mean_absolute_difference_in_changes_between_members_as_percent_of_their_mean_size": 92.3}, "RPBE against r²SCAN+rVV10": {"on_each_member's_sign": {"agree": 2, "disagree": 0}, "on_each_pair's_order": {"agree": 0, "disagree": 1}, "mean_difference": 0.305, "mean_absolute_difference_as_percent_of_the_mean_size": 22.9, "mean_absolute_difference_in_changes_between_members_as_percent_of_their_mean_size": 211.5}}}, {"quantity": "the largest rise on the whole way from the reactants to the products, any desorption included, in eV", "methods_and_checks": ["Plane-wave PAW DFT on slabs in VASP 6.6.1, with no zero-point terms. A learned potential proposed the structures, r²SCAN+rVV10 converged them, and any other method is a single point on those. This sort of step hasn't been checked against measurements. Where 17 of our saddles' energies from the gas were set against experiments, mostly for small molecules on silicon and metals, r²SCAN+rVV10 was off by 0.38 eV on average (70% of their mean size), and too low in 16. On the same structures the error was 0.30 eV (55%) in rev-vdW-DF2, 0.28 eV (51%) in RPBE. These checks, and any counts of repeated searches, are from calculations in our DFT code, another code. On our DFT code's structures for 81 cases, VASP's barriers and energies differed from that code's by a mean 0.016 eV in r²SCAN+rVV10 (1.4% of their mean size), by 0.009 eV or less in HSE06-D3(BJ) and RPBE (under 1%), and by 0.031 eV in rev-vdW-DF2 (3%). In the 38 quickest of 64 cases that were repeated whole, r²SCAN+rVV10's values differed by a median 0.013 eV (1%). But three of those searches ended with another path or site, and had values up to fourfold, or 1.5 eV, apart. RPBE has no dispersion term, so can put a state that dispersion binds, as it does a large adsorbed molecule, far too high. The methods' agreement is therefore also counted without it."], "members": [{"member": "hydroxylated α-Al₂O₃(0001), with 15.3 bridging OH per nm²", "r²SCAN+rVV10": 1.2, "HSE06-D3(BJ)": 1.6, "rev-vdW-DF2": 1.31, "RPBE": 1.85}, {"member": "α-cristobalite SiO₂(101) with 4.9 single silanols per nm²", "r²SCAN+rVV10": 1.46, "HSE06-D3(BJ)": 1.81, "rev-vdW-DF2": 1.33, "RPBE": 1.64}], "agreement": {"margin": 0.03, "all methods but RPBE": {"on_each_member's_sign": {"agree": 2, "disagree": 0}, "on_each_pair's_order": {"agree": 0, "disagree": 0, "too_close_to_tell": 1}}, "all methods": {"on_each_member's_sign": {"agree": 2, "disagree": 0}, "on_each_pair's_order": {"agree": 0, "disagree": 1}}, "HSE06-D3(BJ) against r²SCAN+rVV10": {"on_each_member's_sign": {"agree": 2, "disagree": 0}, "on_each_pair's_order": {"agree": 1, "disagree": 0}, "mean_difference": 0.375, "mean_absolute_difference_as_percent_of_the_mean_size": 28.2, "mean_absolute_difference_in_changes_between_members_as_percent_of_their_mean_size": 19.2}, "rev-vdW-DF2 against r²SCAN+rVV10": {"on_each_member's_sign": {"agree": 2, "disagree": 0}, "on_each_pair's_order": {"agree": 0, "disagree": 0, "too_close_to_tell": 1}, "mean_difference": -0.01, "mean_absolute_difference_as_percent_of_the_mean_size": 9.0, "mean_absolute_difference_in_changes_between_members_as_percent_of_their_mean_size": 92.3}, "RPBE against r²SCAN+rVV10": {"on_each_member's_sign": {"agree": 2, "disagree": 0}, "on_each_pair's_order": {"agree": 0, "disagree": 1}, "mean_difference": 0.415, "mean_absolute_difference_as_percent_of_the_mean_size": 31.2, "mean_absolute_difference_in_changes_between_members_as_percent_of_their_mean_size": 180.8}}}, {"quantity": "the saddle's energy from the gas, in eV", "methods_and_checks": ["Plane-wave PAW DFT on slabs in VASP 6.6.1, with no zero-point terms. A learned potential proposed the structures, r²SCAN+rVV10 converged them, and any other method is a single point on those. This sort of step hasn't been checked against measurements. Where 17 of our saddles' energies from the gas were set against experiments, mostly for small molecules on silicon and metals, r²SCAN+rVV10 was off by 0.38 eV on average (70% of their mean size), and too low in 16. On the same structures the error was 0.30 eV (55%) in rev-vdW-DF2, 0.28 eV (51%) in RPBE. These checks, and any counts of repeated searches, are from calculations in our DFT code, another code. On our DFT code's structures for 81 cases, VASP's barriers and energies differed from that code's by a mean 0.016 eV in r²SCAN+rVV10 (1.4% of their mean size), by 0.009 eV or less in HSE06-D3(BJ) and RPBE (under 1%), and by 0.031 eV in rev-vdW-DF2 (3%). In the 38 quickest of 64 cases that were repeated whole, r²SCAN+rVV10's values differed by a median 0.013 eV (1%). But three of those searches ended with another path or site, and had values up to fourfold, or 1.5 eV, apart. RPBE has no dispersion term, so can put a state that dispersion binds, as it does a large adsorbed molecule, far too high. The methods' agreement is therefore also counted without it."], "members": [{"member": "hydroxylated α-Al₂O₃(0001), with 15.3 bridging OH per nm²", "r²SCAN+rVV10": 0.84, "HSE06-D3(BJ)": 1.24, "rev-vdW-DF2": 1.0, "RPBE": 1.85}, {"member": "α-cristobalite SiO₂(101) with 4.9 single silanols per nm²", "r²SCAN+rVV10": 1.18, "HSE06-D3(BJ)": 1.56, "rev-vdW-DF2": 1.1, "RPBE": 1.64}], "agreement": {"margin": 0.03, "all methods but RPBE": {"on_each_member's_sign": {"agree": 2, "disagree": 0}, "on_each_pair's_order": {"agree": 1, "disagree": 0}}, "all methods": {"on_each_member's_sign": {"agree": 2, "disagree": 0}, "on_each_pair's_order": {"agree": 0, "disagree": 1}}, "HSE06-D3(BJ) against r²SCAN+rVV10": {"on_each_member's_sign": {"agree": 2, "disagree": 0}, "on_each_pair's_order": {"agree": 1, "disagree": 0}, "mean_difference": 0.39, "mean_absolute_difference_as_percent_of_the_mean_size": 38.6, "mean_absolute_difference_in_changes_between_members_as_percent_of_their_mean_size": 5.9}, "rev-vdW-DF2 against r²SCAN+rVV10": {"on_each_member's_sign": {"agree": 2, "disagree": 0}, "on_each_pair's_order": {"agree": 1, "disagree": 0}, "mean_difference": 0.04, "mean_absolute_difference_as_percent_of_the_mean_size": 11.9, "mean_absolute_difference_in_changes_between_members_as_percent_of_their_mean_size": 70.6}, "RPBE against r²SCAN+rVV10": {"on_each_member's_sign": {"agree": 2, "disagree": 0}, "on_each_pair's_order": {"agree": 0, "disagree": 1}, "mean_difference": 0.735, "mean_absolute_difference_as_percent_of_the_mean_size": 72.8, "mean_absolute_difference_in_changes_between_members_as_percent_of_their_mean_size": 161.8}}}, {"quantity": "the adsorption energy, in eV", "methods_and_checks": ["Plane-wave PAW DFT on slabs in VASP 6.6.1, with no zero-point terms. A learned potential proposed the structures, r²SCAN+rVV10 converged them, and any other method is a single point on those. This sort of step hasn't been checked against measurements. Where 17 of our saddles' energies from the gas were set against experiments, mostly for small molecules on silicon and metals, r²SCAN+rVV10 was off by 0.38 eV on average (70% of their mean size), and too low in 16. On the same structures the error was 0.30 eV (55%) in rev-vdW-DF2, 0.28 eV (51%) in RPBE. These checks, and any counts of repeated searches, are from calculations in our DFT code, another code. On our DFT code's structures for 81 cases, VASP's barriers and energies differed from that code's by a mean 0.016 eV in r²SCAN+rVV10 (1.4% of their mean size), by 0.009 eV or less in HSE06-D3(BJ) and RPBE (under 1%), and by 0.031 eV in rev-vdW-DF2 (3%). In the 38 quickest of 64 cases that were repeated whole, r²SCAN+rVV10's values differed by a median 0.013 eV (1%). But three of those searches ended with another path or site, and had values up to fourfold, or 1.5 eV, apart. RPBE has no dispersion term, so can put a state that dispersion binds, as it does a large adsorbed molecule, far too high. The methods' agreement is therefore also counted without it."], "members": [{"member": "hydroxylated α-Al₂O₃(0001), with 15.3 bridging OH per nm²", "r²SCAN+rVV10": -0.37, "HSE06-D3(BJ)": -0.36, "rev-vdW-DF2": -0.32, "RPBE": 0.06}, {"member": "α-cristobalite SiO₂(101) with 4.9 single silanols per nm²", "r²SCAN+rVV10": -0.28, "HSE06-D3(BJ)": -0.25, "rev-vdW-DF2": -0.23, "RPBE": 0.15}], "agreement": {"margin": 0.03, "all methods but RPBE": {"on_each_member's_sign": {"agree": 2, "disagree": 0}, "on_each_pair's_order": {"agree": 1, "disagree": 0}}, "all methods": {"on_each_member's_sign": {"agree": 0, "disagree": 2}, "on_each_pair's_order": {"agree": 1, "disagree": 0}}, "HSE06-D3(BJ) against r²SCAN+rVV10": {"on_each_member's_sign": {"agree": 2, "disagree": 0}, "on_each_pair's_order": {"agree": 1, "disagree": 0}, "mean_difference": 0.02, "mean_absolute_difference_as_percent_of_the_mean_size": 6.2, "mean_absolute_difference_in_changes_between_members_as_percent_of_their_mean_size": 22.2}, "rev-vdW-DF2 against r²SCAN+rVV10": {"on_each_member's_sign": {"agree": 2, "disagree": 0}, "on_each_pair's_order": {"agree": 1, "disagree": 0}, "mean_difference": 0.05, "mean_absolute_difference_as_percent_of_the_mean_size": 15.4, "mean_absolute_difference_in_changes_between_members_as_percent_of_their_mean_size": 0.0}, "RPBE against r²SCAN+rVV10": {"on_each_member's_sign": {"agree": 0, "disagree": 2}, "on_each_pair's_order": {"agree": 1, "disagree": 0}, "mean_difference": 0.43, "mean_absolute_difference_as_percent_of_the_mean_size": 132.3, "mean_absolute_difference_in_changes_between_members_as_percent_of_their_mean_size": 0.0}}}, {"quantity": "the reaction energy, in eV", "methods_and_checks": ["Plane-wave PAW DFT on slabs in VASP 6.6.1, with no zero-point terms. A learned potential proposed the structures, r²SCAN+rVV10 converged them, and any other method is a single point on those. This sort of step hasn't been checked against measurements. Where 17 of our saddles' energies from the gas were set against experiments, mostly for small molecules on silicon and metals, r²SCAN+rVV10 was off by 0.38 eV on average (70% of their mean size), and too low in 16. On the same structures the error was 0.30 eV (55%) in rev-vdW-DF2, 0.28 eV (51%) in RPBE. These checks, and any counts of repeated searches, are from calculations in our DFT code, another code. On our DFT code's structures for 81 cases, VASP's barriers and energies differed from that code's by a mean 0.016 eV in r²SCAN+rVV10 (1.4% of their mean size), by 0.009 eV or less in HSE06-D3(BJ) and RPBE (under 1%), and by 0.031 eV in rev-vdW-DF2 (3%). In the 38 quickest of 64 cases that were repeated whole, r²SCAN+rVV10's values differed by a median 0.013 eV (1%). But three of those searches ended with another path or site, and had values up to fourfold, or 1.5 eV, apart. RPBE has no dispersion term, so can put a state that dispersion binds, as it does a large adsorbed molecule, far too high. The methods' agreement is therefore also counted without it."], "members": [{"member": "hydroxylated α-Al₂O₃(0001), with 15.3 bridging OH per nm²", "r²SCAN+rVV10": -3.79, "HSE06-D3(BJ)": -3.84, "rev-vdW-DF2": -3.6, "RPBE": -3.4}, {"member": "α-cristobalite SiO₂(101) with 4.9 single silanols per nm²", "r²SCAN+rVV10": -3.97, "HSE06-D3(BJ)": -4.01, "rev-vdW-DF2": -3.79, "RPBE": -3.51}], "agreement": {"margin": 0.03, "all methods but RPBE": {"on_each_member's_sign": {"agree": 2, "disagree": 0}, "on_each_pair's_order": {"agree": 1, "disagree": 0}}, "all methods": {"on_each_member's_sign": {"agree": 2, "disagree": 0}, "on_each_pair's_order": {"agree": 1, "disagree": 0}}, "HSE06-D3(BJ) against r²SCAN+rVV10": {"on_each_member's_sign": {"agree": 2, "disagree": 0}, "on_each_pair's_order": {"agree": 1, "disagree": 0}, "mean_difference": -0.045, "mean_absolute_difference_as_percent_of_the_mean_size": 1.2, "mean_absolute_difference_in_changes_between_members_as_percent_of_their_mean_size": 5.6}, "rev-vdW-DF2 against r²SCAN+rVV10": {"on_each_member's_sign": {"agree": 2, "disagree": 0}, "on_each_pair's_order": {"agree": 1, "disagree": 0}, "mean_difference": 0.185, "mean_absolute_difference_as_percent_of_the_mean_size": 4.8, "mean_absolute_difference_in_changes_between_members_as_percent_of_their_mean_size": 5.6}, "RPBE against r²SCAN+rVV10": {"on_each_member's_sign": {"agree": 2, "disagree": 0}, "on_each_pair's_order": {"agree": 1, "disagree": 0}, "mean_difference": 0.425, "mean_absolute_difference_as_percent_of_the_mean_size": 11.0, "mean_absolute_difference_in_changes_between_members_as_percent_of_their_mean_size": 38.9}}}]}